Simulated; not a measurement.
{"formula": "Cs2Hg6S7", "space_group": "P4_2nm", "property": "relaxed structure and ground state", "method": {"name": "LDA", "program": "dft", "in_general": "The crystal is relaxed with density functional theory in a plane-wave PAW code, using LDA, the local density approximation, with spin. DFT starts from a learned potential's guess (PET-MAD or PET-OMat) where that lies near the starting structure, and from the starting structure too where the guess goes far. A few collinear magnetic orders are tried wherever a moment survives, and the relaxation keeps the starting symmetry unless such an order lowers it. All this is at 0 K, for perfectly ordered crystals, without zero-point energy, spin–orbit coupling, a Hubbard U or long-range dispersion forces.", "caveats": ["Its PAW files were made for PBE, and in tests two programs' LDA formation energies typically differed by 0.01 eV per atom, and by 0.02 in oxides."]}, "values": {"volume_Å3_per_atom": 25.82, "density_g_per_cm3": 7.26, "formation_energy_eV_per_atom": -0.482, "band_gap_eV": 0.61, "least_direct_gap_eV": 0.61, "magnetic_order": "none"}, "structure": {"cell": {"a": 13.75, "c": 4.097}, "sites": [["Cs", "4c", 0.1701, 0.1701, 0], ["Hg", "4c", 0.4004, 0.4004, 0.0805], ["Hg", "8d", 0.0764, 0.6532, 0.008], ["S", "2a", 0, 0, 0.2533], ["S", "4c", 0.3175, 0.3175, 0.5012], ["S", "8d", 0.0203, 0.3047, 0.5074]], "relaxed_in": "LDA", "starting_structure": "a measured one from the Crystallography Open Database", "before_relaxation": {"space_group": "P4_2nm", "cell": {"a": 14.063, "c": 4.189}, "sites": [["Cs", "4c", 0.1689, 0.1689, 0], ["Hg", "4c", 0.4008, 0.4008, 0.1013], ["Hg", "8d", 0.0741, 0.6525, 0.0085], ["S", "2a", 0, 0, 0.2851], ["S", "4c", 0.3172, 0.3172, 0.5038], ["S", "8d", 0.0207, 0.308, 0.5071]]}}, "measured": ["Measured at 215 K: a = 14.063 Å and c = 4.189 Å (Bugaris and Ibers, Acta Crystallographica E, 2008; COD 2219453). The relaxed volume is 6.5% smaller. In the measured cell, the relaxed fractional coordinates put every atom within 0.12 Å of its measured place."], "notes_on_the_results": {"notes": ["Relaxed Cs₂Hg₆S₇: space group P4_2nm, 30 atoms in the primitive cell, 25.82 Å³ per atom, 7.26 g/cm³", "Neighbours: Cs has 7 S at 3.43 to 3.53 Å. Hg1 has 3 S (2 at 2.36 and 1 at 2.87 Å, the nearest two 168° apart) [HgS₃, flat, with angles of 89, 103 and 168°; 3 more S at 3.28 to 3.37 Å]. Hg2 has 4 S (1 at 2.45, 2 at 2.51 and 1 at 2.69 Å) [HgS₄, with angles of 95 to 122°]. S1 has 2 Hg at 2.36 Å (111° apart) and 2 Cs at 3.47 Å. S2 has 4 Hg (1 at 2.36, 2 at 2.69 and 1 at 2.87 Å) and 2 Cs at 3.52 and 3.53 Å. S3 has 3 Hg (1 at 2.45 and 2 at 2.51 Å) and 2 Cs at 3.43 and 3.46 Å. The shortest Hg–Hg distance is 3.84 Å.", "Formation energy: −0.482 eV per atom, from bcc Cs (space group Im-3m), solid Hg (space group R-3m) and orthorhombic S₈ (space group Fddd).", "Magnetism: no moments survive from a start with parallel spins.", "Band gap (LDA): 0.61 eV, direct, at Γ."]}, "run_times": {"this_calculation": ["LDA single point, 3 runs (30 atoms): from 29 s (12 k-points, spin-polarised) to 40 s (81 k-points) on 4 vCPUs (AMD EPYC), summing to 1.7 min.", "LDA relaxation (30 atoms, 32 k-points, 6 steps): 24 s on 16 vCPUs (AMD EPYC).", "LDA single point with band energies (30 atoms, 32 k-points, bands at 45 k-points): 45 s on 16 vCPUs (Intel Xeon).", "LDA single point with band energies, 3 runs (30 atoms, 32 k-points): from 24 s (bands at 3 k-points) to 37 s (bands at 10 k-points) on 4 vCPUs (AMD EPYC), summing to 95 s.", "Together these used 32 vCPU-minutes."]}}